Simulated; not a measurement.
{"formula": "ZnBeGe2N4", "space_group": "I-4", "property": "point defect", "of": {"defect": "Gd on Zn's site"}, "method": {"name": "r²SCAN supercell at one k-point, searched from several starting structures in PBEsol, corrected for its size, and set against HSE06's band edges, with the 4f electrons of Gd held in the core, as many as Gd³⁺ has, but put in the valence for a final correction to the energy", "program": "VASP 6.6.1, with our DFT code for the band edges and the permittivity, and pydefect 0.10.1 for the correction", "known_error": "This sort of defect wasn't checked systematically, but donors' levels deeper than 0.1 eV were 0.4 eV from measured ones on average, and anion vacancies' 0.6 eV; any level at which the 4f shell of Gd gains or loses an electron is missing, and so is any charge that needs one; formation energies were 0.5 eV off for Schottky and Frenkel pairs, nearly all in halides, and a like calculation of neutral oxygen vacancies was 0.8 eV off. The correction for Gd's 4f electrons hasn't been checked against measurement."}, "notes": ["Charges from +1 to −1 were calculated, in a supercell of 80 atoms whose images lie 9.7 Å apart. There, at one mean-value k-point, away from Γ, VASP relaxed eight defect structures with PBEsol, and then, with r²SCAN, the best at each charge that the defect held. A relaxation stops, often at its first step in the second functional, once it is predicted to gain under 4 meV more in the first or 8 meV in the second, and that gain is counted. One that runs out of steps may have up to 50 meV left. The size correction (after Kumagai and Oba) uses a static permittivity of 9.7 to 9.8 by axis.", "The remaining notes are on the crystal's structure and ground state.", "The gap in r²SCAN is typically 20 to 30% too narrow, by our tests."], "caution": "Some of these results are doubtful; see the notes after them.", "structure": {"cell": {"a": 4.352, "c": 8.648}, "sites": [["Zn", "2a", 0, 0, 0], ["Be", "2c", 0, 0.5, 0.25], ["Ge", "2b", 0, 0, 0.5], ["Ge", "2d", 0, 0.5, 0.75], ["N", "8g", 0.2286, 0.2429, 0.3658]], "relaxed_in": "r²SCAN", "starting_structure": "a calculated one from the Open Quantum Materials Database"}, "values": {"host_band_gap_eV": 3.83, "stable_charges": [1, 0], "transition_levels": [{"charges": "+1/0", "above_valence_band_eV": 3.79, "below_conduction_band_eV": 0.04, "kind": "shallow donor"}], "formation_energy_with_fermi_level_at_valence_band_top_eV": {"+1": 0.83, "0": 4.62, "-1": null}, "formation_energy_with_fermi_level_in_mid_gap_eV": 2.75, "growth_for_these_energies": {"chemical_potentials_from_elements_at_0_K_eV": {"Gd": -2.88, "Zn": 0.0}, "in_equilibrium_with": ["the phases into which the crystal would decompose, in its place", "elemental Ge", "elemental Zn", "solid ZnGeN₂ from the Materials Project", "solid GdN from the Materials Project"]}}, "ground_state": {"method": "r²SCAN", "program": "our DFT code", "energy_above_hull_meV_per_atom": 38, "magnetic_order": "none"}, "notes_on_the_results": {"notes": ["Aligned by the mean electrostatic potential, HSE06's valence-band top lies 0.63 eV below r²SCAN's, and its conduction-band bottom 0.23 eV above r²SCAN's, whose gap is 2.96 eV with the supercell's settings. Unless it is said below, a deep level stays put while those edges move, so its depth changes by that edge's shift.", "The level (+1/0) is shallow: no deeper state of its electron was found by a search that began in PBEsol, and a hydrogen-like model with a calculated band mass of 0.27 free-electron masses binds it by roughly 0.039 eV. No negative state was found to be stable in the gap (though the crossing (+1/−1) lies only 0.08 eV inside the conduction band).", "At a charge of +1, it has 4 N at 2.18 Å, where Zn had 4 N at 2.00 Å.", "At a charge of −1 it or the atoms near it can rearrange, but the best such structure that was found misses being stable by 0.20 eV where it comes nearest: it has 4 N at 2.10 to 2.34 Å, where Zn had 4 N at 2.00 Å, and lies 0.3 Å off the site, and one N atom has moved 0.8 Å off its site.", "By these energies the crystal can't form from N₂ at 1000 K and 1 bar (−1.03 eV for N), so, of the growths that its competing phases allow, the one that needs the least of that gas is taken, whether or not it is the best. These energies put the crystal 38 meV per atom above its competing phases of other formulas, so it is taken as level with them, which narrows the chemical potentials' range or fixes them.", "The 4f electrons of Gd are held in the core, so any band edge, level or trapping that they would bring is left out. But the competing phases have those electrons in the valence. So VASP repeated the finished supercell that way at a charge of +1, with the atoms held and seven more unpaired electrons, and likewise the ferromagnetic metal. That moved the formation energy by +0.28 eV at +1, which the energies here include. The change at +1 is taken to hold at a charge of 0 too, where Gd's own state is much the same. The change wasn't calculated at a charge of −1, where Gd's share of the defect's electrons, or of their spin, may differ. An energy or a crossing that is quoted there borrows another charge's change. That matters most where Gd has an unpaired electron, which may gain a few tenths of an eV by aligning with the 4f spin. Each charge's spin and structure were chosen with the 4f electrons still in the core. At a charge of −1 the extra electrons spread widely from each of the search's usual starting structures that settled in PBEsol, whose conduction band lies too low. So two distorted starting structures were relaxed again at a k-point where that band lies 0.90 eV higher. The lowest structure that kept those electrons localised was relaxed in r²SCAN at the usual k-point, and kept them there too.", "With the Fermi level at the valence-band top, the formation energy is roughly 8.65 eV at a charge of −1. By these runs that charge is never stable, and in a larger cell the defect may not keep it.", "Only the nearest neighbours are listed, so longer bonds may be left out. HSE06 often makes so wide a gap too narrow, by a few tenths of an eV or, in the widest, by over 2 eV, so levels may lie further from one edge or both than is given, and one just inside the true gap may be missed. The edges' error also passes into the formation energies of charged states, and of those with a shallow or localised carrier."]}, "run_times": {"this_property": ["Our DFT code, r²SCAN single point (8 atoms, 128 k-points): 4 s on 4 vCPUs (AMD EPYC 9R45).", "Our DFT code, HSE06 single point (8 atoms, 128 k-points): 15 s on 16 vCPUs (AMD EPYC).", "Our DFT code, r²SCAN single point with band energies (8 atoms, 245 k-points, bands at 4 k-points): 8 s on 4 vCPUs (AMD EPYC).", "Our DFT code, r²SCAN DFPT Γ-point phonons, permittivity and Born charges with their ground state (8 atoms, 6×6×6 k-mesh, further k-points of its own for the field's response): 18 s on 16 vCPUs (AMD EPYC).", "pydefect, finite-size charge corrections, 12 runs: 2 to 4 s each on 4 vCPUs (AMD EPYC), summing to 27 s.", "Its runs, timed or not, include those on the perfect crystal, and any on an element, but not those behind its hull of competing phases."]}}